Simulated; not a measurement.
{"formula": "ScGaAl2O6", "space_group": "C2/c", "property": "Seebeck coefficient against doping and temperature", "of": {"carriers": "electrons"}, "method": {"name": "Boltzmann equation at a constant relaxation time, on r²SCAN's bands with spin–orbit coupling", "program": "The DFT code and BoltzTraP2 26.3.1", "known_error": "In our only tests with gaps over 1 eV in r²SCAN, on three oxides and TiCoSb, whose gaps reach 2.2 eV, it fell short of all 14 measured coefficients, typically by a third."}, "notes": ["BoltzTraP2 interpolated the bands from 288 k-points that symmetry leaves distinct, and misses further points near the edges by about 2 meV.", "Each mass is that of one parabolic band with as many electrons and the same conductivity or Seebeck coefficient.", "The values without an axis are for grains of all orientations side by side. In so low a symmetry the axes are the conductivity's principal ones, which are found anew at each doping and temperature.", "While one sign of carrier conducts, the coefficient depends on how the relaxation time changes with energy, and not on its length. The second set of values has scattering in proportion to the density of states, which in doped crystals missed measurements by more, nearly always falling short, and sometimes had the wrong sign.", "Doping only moves the Fermi level in the static crystal's bands, which is crude at 10²¹ per cm³. Phonon drag and polarons are left out, and whether the crystal can be so doped or so heated isn't calculated.", "The remaining notes are on the crystal's structure and ground state.", "The gap in r²SCAN is typically 20 to 30% too narrow, by our tests."], "structure": {"cell": {"a": 9.406, "b": 8.906, "c": 5.142, "beta": 99.63}, "sites": [["Sc", "4e", 0, 0.0984, 0.25], ["Ga", "4e", 0, 0.7178, 0.25], ["Al", "8f", 0.19, 0.4106, 0.2968], ["O", "8f", 0.1105, 0.2637, 0.0979], ["O", "8f", 0.1184, 0.0947, 0.6336], ["O", "8f", 0.1367, 0.4226, 0.6148]], "relaxed_in": "r²SCAN", "starting_structure": "a calculated one from the Alexandria database"}, "values": {"net_doping_per_cm3": [1e+18, 1e+19, 1e+20, 1e+21], "seebeck_coefficient_microvolt_per_K": {"300 K": [-397, -208, -81, -86], "600 K": [-555, -362, -206, -134], "900 K": [-690, -493, -309, -170]}, "seebeck_coefficient_with_scattering_by_density_of_states_microvolt_per_K": {"300 K": [-344, -160, -28, 109], "600 K": [-465, -271, -100, 37], "900 K": [-566, -368, -178, -15]}, "seebeck_coefficient_by_axis_microvolt_per_K": {"best conducting": {"300 K": [-400, -211, -93, -118], "600 K": [-586, -394, -245, -168], "900 K": [-732, -535, -350, -200]}, "second": {"300 K": [-396, -206, -72, -44], "600 K": [-532, -338, -173, -83], "900 K": [-646, -448, -262, -128]}, "third": {"300 K": [-396, -206, -73, -48], "600 K": [-535, -341, -177, -90], "900 K": [-651, -454, -268, -120]}}, "conductivity_over_relaxation_time_1e18_per_ohm_m_s": {"300 K": [0.058, 0.57, 4.7, 16], "600 K": [0.035, 0.34, 2.7, 13], "900 K": [0.018, 0.17, 1.6, 11]}, "conductivity_over_relaxation_time_by_axis_1e18_per_ohm_m_s": {"best conducting": {"300 K": [0.065, 0.65, 5.6, 26], "600 K": [0.043, 0.42, 3.6, 22], "900 K": [0.026, 0.26, 2.5, 20]}, "second": {"300 K": [0.055, 0.54, 4.3, 11], "600 K": [0.031, 0.3, 2.2, 8.1], "900 K": [0.013, 0.13, 1.2, 6.4]}, "third": {"300 K": [0.053, 0.52, 4.2, 10], "600 K": [0.03, 0.29, 2.2, 8.1], "900 K": [0.013, 0.13, 1.1, 6.2]}}, "fermi_level_above_the_conduction_band_bottom_eV": {"300 K": [-0.05, 0.02, 0.14, 0.25], "600 K": [-0.19, -0.07, 0.06, 0.21], "900 K": [-0.4, -0.22, -0.04, 0.16]}, "conductivity_mass_in_electron_masses": {"300 K": [0.49, 0.49, 0.6, 1.8], "600 K": [0.81, 0.84, 1.1, 2.2], "900 K": [1.6, 1.6, 1.8, 2.6]}, "seebeck_mass_in_electron_masses": {"300 K": [0.47, 0.48, 0.61, 3.0], "600 K": [0.81, 0.83, 1.1, 2.6], "900 K": [1.5, 1.5, 1.7, 2.5]}, "highest_power_factor_over_relaxation_time_1e10_W_per_m_K2_s": {"300 K": 12, "600 K": 23, "900 K": 31}, "doping_at_that_power_factor_per_cm3": {"300 K": 1e+21, "600 K": 1e+21, "900 K": 1e+21}, "seebeck_coefficient_at_that_power_factor_microvolt_per_K": {"300 K": -86, "600 K": -134, "900 K": -170}, "with_a_coefficient_of_at_least_100_microvolt_per_K": {"highest_power_factor_over_relaxation_time_1e10_W_per_m_K2_s": {"300 K": 2.9}, "doping_at_that_power_factor_per_cm3": {"300 K": 4e+19}, "seebeck_coefficient_at_that_power_factor_microvolt_per_K": {"300 K": -119}}, "gap_of_these_bands_eV": 4.55}, "ground_state": {"method": "r²SCAN", "program": "dft", "energy_above_hull_meV_per_atom": 64, "magnetic_order": "none"}, "notes_on_the_results": {"notes": ["The bands have a gap of 4.55 eV, against a gap of 4.55 eV without spin–orbit coupling.", "Within 0.3 eV of their bottom, the conduction bands have minima at Γ (one valley) and at a point near k = (0.73, 0, −0.36) (2 valleys, 0.24 eV higher). Here k is in the reciprocal axes of the conventional cell. Valleys with a barrier of under 15 meV between them count as one.", "The highest power factor is sought among the dopings of 10¹⁷ to 10²¹ per cm³ that give the coefficient the carriers' own sign, and leave the Fermi level within 0.5 eV of the gap. At 300, 600 and 900 K it is still rising at one of those limits. At 300 K its coefficient is under 100 μV/K in size, so the carriers' own conduction of heat would leave a poor thermoelectric."]}, "run_times": {"this_property": ["r²SCAN+SOC single point with band energies, 3 runs (20 atoms, 48 k-points): from 23 s (bands at 32 k-points) to 84 s (bands at 236 k-points) on 16 vCPUs (Intel Xeon), summing to 2.3 min.", "BoltzTraP2, band interpolation and Boltzmann transport (20 atoms, 12 bands, 288 irreducible k-points): 6 s on 4 vCPUs (AMD EPYC).", "BoltzTraP2, band interpolation and search for valleys (20 atoms, 12 bands, 288 irreducible k-points): 3 s on 4 vCPUs (AMD EPYC).", "Together these used 38 vCPU-minutes."]}}